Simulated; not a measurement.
{"formula": "SrTiO3", "space_group": "Imma", "property": "point defect", "of": {"defect": "O vacancy", "site": ["O", "8g", 0.25, 0.5115, 0.25]}, "method": {"name": "r²SCAN supercell at one k-point, searched from several starting structures in PBEsol, corrected for its size, and set against HSE06's band edges", "program": "VASP 6.6.1, with our DFT code for the band edges and the permittivity, and pydefect 0.10.1 for the correction", "known_error": "Seven anion vacancies' levels were 0.6 eV from measured ones on average; formation energies were 0.5 eV off for Schottky and Frenkel pairs, nearly all in halides, and a like calculation of neutral oxygen vacancies was 0.8 eV off."}, "notes": ["In such a compound of Ti, HSE06's gap may be too wide as well as too narrow, and the levels' depths err with it. The edges' error also passes into the formation energies of charged states, and of those with a shallow or localised carrier.", "The remaining notes are on the crystal's structure and ground state.", "The gap in r²SCAN is typically 20 to 30% too narrow, by our tests."], "caution": "Some of these results are doubtful; see the notes after them.", "structure": {"cell": {"a": 5.522, "b": 7.805, "c": 5.53}, "sites": [["Sr", "4e", 0, 0.25, 0.5003], ["Ti", "4a", 0, 0, 0], ["O", "4e", 0, 0.25, 0.0228], ["O", "8g", 0.25, 0.5115, 0.25]], "relaxed_in": "r²SCAN", "starting_structure": "a calculated one from the Open Quantum Materials Database"}, "values": {"host_band_gap_eV": 3.38, "stable_charges": [2, 1, 0], "further_charges_may_be_stable": true, "transition_levels": [{"charges": "+2/+1", "above_valence_band_eV": 3.38, "below_conduction_band_eV": 0.0, "kind": "shallow donor"}, {"charges": "+1/0", "above_valence_band_eV": 3.38, "below_conduction_band_eV": 0.0, "kind": "shallow donor"}], "formation_energy_with_fermi_level_at_valence_band_top_eV": {"+2": -6.45, "+1": -3.07, "0": 0.32}, "formation_energy_with_fermi_level_in_mid_gap_eV": -3.06, "growth_for_these_energies": {"favours_the_defect": "most", "chemical_potentials_from_elements_at_0_K_eV": {"O": -5.39}, "in_equilibrium_with": ["solid Sr₄Ti₃O₁₀ from the Materials Project", "solid Ti₂O from the Materials Project"]}, "opposite_growth": {"chemical_potentials_from_elements_at_0_K_eV": {"O": -1.1}, "in_equilibrium_with": ["O₂ gas at 1000 K and 1 bar"], "adds_to_formation_energy_eV": 4.29}}, "ground_state": {"method": "r²SCAN", "program": "our DFT code", "energy_above_hull_meV_per_atom": 0, "magnetic_order": "none"}, "notes_on_the_results": {"notes": ["By its imaginary polar vibration the perfect crystal would distort at 0 K, and these numbers are for the undistorted form.", "Charges from +2 to 0 were calculated, in a supercell of 60 atoms whose images lie 9.6 Å apart. There, at one mean-value k-point, away from Γ, VASP relaxed seven defect structures with PBEsol, and then, with r²SCAN, the best at each charge that the defect held. A relaxation stops, often at its first step in the second functional, once it is predicted to gain under 4 meV more in the first or 8 meV in the second, and that gain is counted. One that runs out of steps may have up to 50 meV left. The size correction (after Kumagai and Oba) uses a static permittivity taken as over 200. In our DFT code's perturbation theory with r²SCAN a polar vibration is imaginary, at 91i cm⁻¹, so the crystal has no static permittivity of its own, and that vibration is taken as real and very soft. Of two sites it is on the one that is lowest at a charge of +2, by 0.11 eV in PBEsol. Its other charges were started only there, and on another site its levels may differ.", "Aligned by the mean electrostatic potential, HSE06's valence-band top lies 0.70 eV below r²SCAN's, and its conduction-band bottom 0.40 eV above r²SCAN's, whose gap is 2.28 eV with the supercell's settings. Unless it is said below, a deep level stays put while those edges move, so its depth changes by that edge's shift.", "The level (+2/+1) is shallow: no deeper state of its electron was found by a search that began in PBEsol, and a hydrogen-like model with a calculated band mass of 0.85 free-electron masses binds it by under 0.01 eV. The level (+1/0) is shallow: no deeper state of its electron was found by a search that began in PBEsol, and a hydrogen-like model with a calculated band mass of 0.85 free-electron masses binds it by under 0.01 eV.", "At a charge of +2, its 2 nearest Ti (at first 1.96 Å away) move about 0.15 Å outwards.", "No run was made at a negative charge, since the search stops where PBEsol shows no level of the defect's own for more electrons, so such a state isn't ruled out.", "O₂ is taken as no richer than at 1000 K and 1 bar, and all else is at 0 K. With the Fermi level less than 3.22 eV above the valence-band top its energy is below zero, so it would form until it had pushed the Fermi level back.", "The remaining notes are on the crystal's structure and ground state.", "The crystal's relaxation began in space group Pnma with 20 atoms in the primitive cell, and ended within 0.03 Å of the higher symmetry of space group Imma."]}, "run_times": {"this_property": ["Our DFT code, r²SCAN single point, 2 runs (10 atoms): 5 s (4×4×4 k-mesh) and 11 s (300 k-points) on 4 vCPUs (Intel Xeon).", "Our DFT code, HSE06 single point with band energies (10 atoms, 4×4×4 k-mesh, bands at 4 k-points): 26 s on 16 vCPUs (Intel Xeon).", "Our DFT code, r²SCAN single point with band energies (10 atoms, 6×6×6 k-mesh, bands at 4 k-points): 8 s on 4 vCPUs (Intel Xeon).", "Our DFT code, r²SCAN DFPT Γ-point phonons, permittivity and Born charges with their ground state (10 atoms, 5×5×5 k-mesh, further k-points of its own for the field's response): 18 s on 16 vCPUs (AMD EPYC).", "pydefect, finite-size charge corrections, 6 runs: 1 to 3 s each on 4 vCPUs, summing to 12 s.", "Its runs, timed or not, include those on the perfect crystal, and any on an element, but not those behind its hull of competing phases."]}}